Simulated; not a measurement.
{"formula": "Pd8Sn2S", "space_group": "Immm", "property": "Bader charges", "method": {"name": "r²SCAN, with Bader's analysis of the density", "program": "our DFT code", "known_error": "In our tests on over 100 crystals, our DFT code's and VASP's mean charges of an element differed by 0.01 e in the median, and by about 0.3 e at most, in perchlorates, where our DFT code's match a calculation with all the electrons."}, "notes": ["Sites are numbered by element in the order of the structure's list, and are given only where an element's atoms differ by 0.05 e or more.", "A Bader charge is not an oxidation state: in a salt it's usually smaller, and in an alloy it also counts how the atoms share the space.", "Our own script averages the atoms' charges, and gives any maximum of the density on a bond between two like atoms of a non-metal or metalloid to those atoms.", "Electrons between the atoms, as in an electride, count as an atom's unless the density has a maximum there.", "The values leave out spin–orbit coupling."], "structure": {"cell": {"a": 4.554, "b": 5.681, "c": 13.662}, "sites": [["Pd", "4g", 0, 0.2441, 0], ["Pd", "4i", 0, 0, 0.1953], ["Pd", "8l", 0, 0.2458, 0.3694], ["Sn", "4j", 0.5, 0, 0.3197], ["S", "2b", 0, 0.5, 0.5]], "relaxed_in": "r²SCAN", "starting_structure": "a calculated one from the Alexandria database"}, "values": {"mean_charges_e": {"Pd": -0.16, "Sn": 0.83, "S": -0.38}, "charges_of_unlike_sites_e": {"Pd1": -0.07, "Pd2": -0.28, "Pd3": -0.15}, "mean_basin_volumes_Å3": {"Pd": 16.4, "Sn": 15.8, "S": 13.6}}, "ground_state": {"method": "r²SCAN", "program": "our DFT code", "energy_above_hull_meV_per_atom": 59, "magnetic_order": "none"}, "notes_on_the_results": {"notes": ["The remaining notes are on the crystal's structure and ground state.", "The crystal's relaxation began in space group C2/m with 11 atoms in the primitive cell, and ended within 0.03 Å of the higher symmetry of space group Immm."]}, "run_times": {"this_property": ["Our DFT code, r²SCAN single point with Bader charges (11 atoms, 540 k-points): 17 s on 16 vCPUs (Intel Xeon)."]}}